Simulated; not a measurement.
{"formula": "MnNiAs", "space_group": "Pnma", "property": "magnetic ground state among collinear orders", "method": {"name": "r²SCAN", "program": "dft", "known_error": "On metals of V to Ni other than oxides and halides in our tests, it told rightly whether a magnet has a net moment or is an antiferromagnet in 82 of 96, made strong magnets' net moments 14% too large on average, and gave moments to 13 of 22 that have no magnetic order. Its competing phases and elements may have used one too. Put on one zero, their energies agreed within 0.13 meV per atom in nine of ten, but about one magnetic run in fifty ended in another state."}, "notes": ["The moments are spins alone, and a site's is that within a sphere whose radius is about 0.4 of its atom's shortest bond.", "The polarisation is averaged over about 0.1 eV.", "Moments that are too large can reverse the polarisation's sign, as they do in iron.", "A real form can lie above another if it is made at high pressure or temperature. DFT can also misrank two forms, as r²SCAN puts rutile above anatase, and hcp Co above bcc.", "In our tests r²SCAN made most magnetic metals' net moments too large, a few by over half. A weak moment can be several times too large, and even a large one may not be real.", "r²SCAN's large moments on Mn made several metals' volumes over 5% too large in our tests."], "caution": "Some of these results are doubtful; see the notes after them.", "values": {"magnetic_order": "ferromagnetic", "kind_of_order_is_decided_in_this_method": true, "net_moment_μB_per_formula_unit": 3.99, "magnetisation_T": 1.12, "site_moments_μB": {"Mn": 3.92, "Ni": 0.04, "As": -0.05}, "spin_polarisation_at_fermi_level_percent": 78, "list_of_orders": [{"order": "parallel spins", "energy_meV_per_magnetic_atom": 0}, {"order": "spins opposed in half of the Mn–Mn pairs at 3.18 Å, all at 3.27 Å and 3/4 at 6.78 Å", "energy_meV_per_magnetic_atom": 21}, {"order": "spins opposed in all of the Mn–Mn pairs at 3.18 Å, all at 3.27 Å and all at 6.78 Å", "energy_meV_per_magnetic_atom": 32}, {"order": "spins opposed in all of the Mn–Mn pairs at 3.18 Å, half at 3.27 Å and 1/4 at 6.78 Å", "energy_meV_per_magnetic_atom": 36}]}, "structure": {"cell": {"a": 6.268, "b": 3.813, "c": 6.957}, "sites": [["Mn", "4c", 0.0217, 0.25, 0.1817], ["Ni", "4c", 0.1378, 0.25, 0.5563], ["As", "4c", 0.261, 0.25, 0.8763]], "relaxed_in": "r²SCAN", "starting_structure": "a calculated one from the Materials Project"}, "ground_state": {"method": "r²SCAN", "program": "dft", "energy_above_hull_meV_per_atom": 17}, "notes_on_the_results": {"notes": ["By their coarse meshes of k-points, the list's energies can be several meV off.", "The crystal lies 17 meV per atom above another structure of this formula, one built by analogy with a form of MnNiSb, in space group F-43m.", "This is the lowest state found from 14 collinear starts. The list's distances and energies, per Mn, are from rougher runs with fewer k-points, on the structure relaxed from parallel spins. With the two compared states relaxed and with the full k-points, the best other state of short period lies 18.3 meV per Mn higher. An order that turns over less often, as with two layers up and two down, lies closer to parallel spins, at +8.7 meV per Mn with the full k-points, but isn't counted as the best other state. The list leaves out further states, from +41 up."]}}